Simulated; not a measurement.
{"series": "H2* → 2 H* on Mo(110)", "what_changes": "the layer that covers the face", "about": "These values are gathered from the members' own records, and the series may have further members that aren't given here. A pair of members is compared in the methods that have both. The methods disagree on it if two put it in opposite orders, each by more than any stated margin, and it's otherwise too close to tell if one is within that margin. Signs are counted likewise. A percentage is null where the mean size is within the margin. Agreement between methods doesn't show that they're right.", "quantities": [{"quantity": "the top above the free molecule, in eV", "methods_and_checks": ["Plane-wave PAW DFT. rev-vdW-DF2 made the structures and vibrations, from starts that learned potentials proposed, and r²SCAN+rVV10, optB88-vdW and RPBE are single points on those structures. optB88-vdW is close kin to rev-vdW-DF2, so their agreement shows little. RPBE has no dispersion, so it binds large fragments too weakly, to the slab and to each other. A star marks what is adsorbed. Energies are electronic, with no zero-point energy unless they say so. PET-MAD ran with D3 dispersion. A covered cell keeps its whole layer, and no barrier to getting through that is counted. Against 15 barriers of small molecules on Ru, Rh, Ir and NiAl, derived from measurements (three are those of functionals that match molecular beams, one of them RPBE), the mean absolute error was 0.41 eV (46% of the mean size) in rev-vdW-DF2, 0.50 (55%) in r²SCAN+rVV10, 0.35 (39%) in optB88-vdW and 0.16 (18%) in RPBE. On average rev-vdW-DF2 put the 7 from the gas 0.56 eV (77%) too low, the 5 splittings on the surface 0.29 eV (31%) too low and the 3 recombinations 0.28 eV (22%) too high. In rev-vdW-DF2, 29 differences between them of over 0.2 eV (0.87 on average) were 58% off, and 86% had the right sign. So rev-vdW-DF2 missed our pass mark (0.2 eV and 25%, with differences under 50% off and 85% right in sign). RPBE met it. Trends between faces are barely tested. No measured case had a halogen, a precursor or a large ligand, or was on Mo or a silicide. That check is of clean faces. Among spectators only two values were checked, water's binding among O on Ru and CO's barrier to burning among O on Rh (with 0.44 of a layer, against the measured 0.5), and the mean absolute error was 0.18 eV (20% of the mean size) in rev-vdW-DF2, 0.33 (37%) in r²SCAN+rVV10, 0.18 (21%) in optB88-vdW and 0.27 (30%) in RPBE. These are too few for a pass."], "members": [{"member": "none", "rev-vdW-DF2": -0.33, "r²SCAN+rVV10": -0.45, "optB88-vdW": -0.27, "RPBE": -0.14}, {"member": "C6H6*, 2 in the cell, or 1.1 a nm² (C6H6 is benzene, C6H6)", "note": "Its own record lists doubts.", "rev-vdW-DF2": -0.31, "r²SCAN+rVV10": -0.41, "optB88-vdW": -0.25, "RPBE": -0.12}, {"member": "PhEt*, 2 in the cell, or 1.1 a nm² (PhEt is ethylbenzene, C8H10)", "note": "Its own record lists doubts.", "rev-vdW-DF2": -0.33, "r²SCAN+rVV10": -0.44, "optB88-vdW": -0.27, "RPBE": -0.11}, {"member": "(CH3)3CN*, 3 in the cell, or 1.7 a nm²", "note": "Its own record lists doubts.", "rev-vdW-DF2": -0.32, "r²SCAN+rVV10": -0.43, "optB88-vdW": -0.26, "RPBE": -0.08}, {"member": "(Cp)*, 3 in the cell, or 1.7 a nm² (Cp is cyclopentadienyl, C5H5)", "note": "Its own record lists doubts.", "rev-vdW-DF2": -0.31, "r²SCAN+rVV10": -0.4, "optB88-vdW": -0.25, "RPBE": -0.08}, {"member": "PhMe*, 3 in the cell, or 1.7 a nm² (PhMe is toluene, C7H8)", "note": "Its own record lists doubts.", "rev-vdW-DF2": -0.32, "r²SCAN+rVV10": -0.43, "optB88-vdW": -0.26, "RPBE": -0.08}, {"member": "acac*, 3 in the cell, or 1.7 a nm² (acac is acetylacetonate, C5H7O2)", "note": "Its own record lists doubts.", "rev-vdW-DF2": -0.3, "r²SCAN+rVV10": -0.41, "optB88-vdW": -0.24, "RPBE": -0.09}, {"member": "CH2CHCH2*, 2 in the cell, or 1.8 a nm²", "note": "Its own record lists doubts.", "rev-vdW-DF2": -0.35, "r²SCAN+rVV10": -0.48, "optB88-vdW": -0.28, "RPBE": -0.12}, {"member": "CH2CHCHCH2*, 2 in the cell, or 1.8 a nm²", "note": "Its own record lists doubts. ", "rev-vdW-DF2": -0.32, "r²SCAN+rVV10": -0.45, "optB88-vdW": -0.25, "RPBE": -0.09}, {"member": "(Cp)*, 4 in the cell, or 2.3 a nm² (Cp is cyclopentadienyl, C5H5)", "note": "Its own record lists doubts.", "rev-vdW-DF2": -0.42, "r²SCAN+rVV10": -0.52, "optB88-vdW": -0.39, "RPBE": -0.06}, {"member": "(EtCp)*, 4 in the cell, or 2.3 a nm² (EtCp is ethylcyclopentadienyl, C7H9)", "note": "The saddle's mode hardly changes the reacting H–H distance, so it's mainly another motion, such as a turn, a slide or an approach to the slab. Its own record lists doubts.", "rev-vdW-DF2": -0.16, "r²SCAN+rVV10": -0.29, "optB88-vdW": -0.1, "RPBE": 0.29}, {"member": "C6H6*, 4 in the cell, or 2.3 a nm² (C6H6 is benzene, C6H6)", "note": "Its own record lists doubts.", "rev-vdW-DF2": -0.39, "r²SCAN+rVV10": -0.5, "optB88-vdW": -0.33, "RPBE": -0.11}, {"member": "PhEt*, 4 in the cell, or 2.3 a nm² (PhEt is ethylbenzene, C8H10)", "note": "Its own record lists doubts.", "rev-vdW-DF2": -0.33, "r²SCAN+rVV10": -0.42, "optB88-vdW": -0.29, "RPBE": -0.18}, {"member": "acac*, 4 in the cell, or 2.3 a nm² (acac is acetylacetonate, C5H7O2)", "note": "Its own record lists doubts. ", "rev-vdW-DF2": -0.33, "r²SCAN+rVV10": -0.49, "optB88-vdW": -0.26, "RPBE": -0.05}, {"member": "CH2CHCH2*, 3 in the cell, or 2.7 a nm²", "note": "Its own record lists doubts.", "rev-vdW-DF2": -0.4, "r²SCAN+rVV10": -0.53, "optB88-vdW": -0.33, "RPBE": -0.15}, {"member": "N(CH3)2*, 3 in the cell, or 2.7 a nm²", "note": "Its own record lists doubts.", "rev-vdW-DF2": -0.41, "r²SCAN+rVV10": -0.52, "optB88-vdW": -0.36, "RPBE": -0.22}, {"member": "(CH3)3CN*, 5 in the cell, or 2.9 a nm²", "note": "Its own record lists doubts.", "rev-vdW-DF2": -0.31, "r²SCAN+rVV10": -0.42, "optB88-vdW": -0.25, "RPBE": -0.02}, {"member": "Br*, 4 in the cell, or 3.6 a nm²", "note": "Its own record lists doubts.", "rev-vdW-DF2": -0.29, "r²SCAN+rVV10": -0.38, "optB88-vdW": -0.22, "RPBE": -0.04}, {"member": "PF3*, 4 in the cell, or 3.6 a nm²", "note": "Its own record lists doubts.", "rev-vdW-DF2": -0.36, "r²SCAN+rVV10": -0.51, "optB88-vdW": -0.28, "RPBE": -0.07}, {"member": "N(CH3)2*, 5 in the cell, or 4.5 a nm²", "note": "On the lowest proposed path DFT found no saddle, and its start relaxed straight to the products. Its own record lists doubts. ", "rev-vdW-DF2": -0.02, "r²SCAN+rVV10": -0.16, "optB88-vdW": 0.02, "RPBE": 0.31}, {"member": "Cl*, 6 in the cell, or 5.3 a nm²", "note": "Its own record lists doubts.", "rev-vdW-DF2": -0.08, "r²SCAN+rVV10": -0.21, "optB88-vdW": -0.01, "RPBE": 0.22}, {"member": "Br*, 7 in the cell, or 6.2 a nm²", "note": "Its own record lists doubts.", "rev-vdW-DF2": -0.26, "r²SCAN+rVV10": -0.36, "optB88-vdW": -0.18, "RPBE": 0.01}, {"member": "I*, 7 in the cell, or 6.2 a nm²", "note": "Its own record lists doubts.", "rev-vdW-DF2": -0.12, "r²SCAN+rVV10": -0.2, "optB88-vdW": -0.03, "RPBE": 0.2}, {"member": "CO*, 8 in the cell, or 7.1 a nm²", "note": "Its own record lists doubts.", "rev-vdW-DF2": -0.08, "r²SCAN+rVV10": -0.18, "optB88-vdW": -0.14, "RPBE": 0.06}, {"member": "F*, 8 in the cell, or 7.1 a nm²", "note": "The saddle's mode hardly changes the reacting H–H distance, so it's mainly another motion, such as a turn, a slide or an approach to the slab. Its own record lists doubts.", "rev-vdW-DF2": -0.02, "r²SCAN+rVV10": -0.19, "optB88-vdW": 0.04, "RPBE": 0.31}, {"member": "H*, 9 in the cell, or 8.0 a nm²", "note": "Its own record lists doubts.", "rev-vdW-DF2": -0.24, "r²SCAN+rVV10": -0.37, "optB88-vdW": -0.16, "RPBE": -0.02}, {"member": "O*, 9 in the cell, or 8.0 a nm²", "note": "Its own record lists doubts.", "rev-vdW-DF2": -0.11, "r²SCAN+rVV10": -0.25, "optB88-vdW": -0.04, "RPBE": 0.14}, {"member": "Cl*, 10 in the cell, or 8.9 a nm²", "note": "Its own record lists doubts.", "rev-vdW-DF2": 0.52, "r²SCAN+rVV10": 0.4, "optB88-vdW": 0.61, "RPBE": 0.88}, {"member": "F*, 12 in the cell, or 10.7 a nm²", "note": "Its own record lists doubts. ", "rev-vdW-DF2": -0.01, "r²SCAN+rVV10": -0.17, "optB88-vdW": 0.07, "RPBE": 0.24}, {"member": "H*, 12 in the cell, or 10.7 a nm²", "note": "Its own record lists doubts.", "rev-vdW-DF2": -0.19, "r²SCAN+rVV10": -0.33, "optB88-vdW": -0.1, "RPBE": 0.04}, {"member": "O*, 12 in the cell, or 10.7 a nm²", "note": "Its own record lists doubts. ", "rev-vdW-DF2": -0.08, "r²SCAN+rVV10": -0.22, "optB88-vdW": 0.0, "RPBE": 0.19}, {"member": "CO*, 14 in the cell, or 12.5 a nm²", "note": "Its own record lists doubts.", "rev-vdW-DF2": 0.74, "r²SCAN+rVV10": 0.58, "optB88-vdW": 0.92, "RPBE": 1.21}, {"member": "NH*, 14 in the cell, or 12.5 a nm²", "note": "Its own record lists doubts.", "rev-vdW-DF2": -0.06, "r²SCAN+rVV10": -0.17, "optB88-vdW": 0.02, "RPBE": 0.25}], "agreement": {"margin": 0.05, "all methods but RPBE": {"on_each_member's_sign": {"agree": 25, "disagree": 1, "too_close_to_tell": 7}, "on_each_pair's_order": {"agree": 362, "disagree": 1, "too_close_to_tell": 165}}, "all methods": {"on_each_member's_sign": {"agree": 17, "disagree": 10, "too_close_to_tell": 6}, "on_each_pair's_order": {"agree": 331, "disagree": 17, "too_close_to_tell": 180}}, "r²SCAN+rVV10 against rev-vdW-DF2": {"on_each_member's_sign": {"agree": 30, "disagree": 0, "too_close_to_tell": 3}, "on_each_pair's_order": {"agree": 370, "disagree": 0, "too_close_to_tell": 158}, "mean_difference": -0.122, "mean_absolute_difference_as_percent_of_the_mean_size": 45.5, "mean_absolute_difference_in_changes_between_members_as_percent_of_their_mean_size": 11.4}, "optB88-vdW against rev-vdW-DF2": {"on_each_member's_sign": {"agree": 25, "disagree": 0, "too_close_to_tell": 8}, "on_each_pair's_order": {"agree": 385, "disagree": 0, "too_close_to_tell": 143}, "mean_difference": 0.0661, "mean_absolute_difference_as_percent_of_the_mean_size": 26.1, "mean_absolute_difference_in_changes_between_members_as_percent_of_their_mean_size": 12.4}, "RPBE against rev-vdW-DF2": {"on_each_member's_sign": {"agree": 17, "disagree": 7, "too_close_to_tell": 9}, "on_each_pair's_order": {"agree": 350, "disagree": 8, "too_close_to_tell": 170}, "mean_difference": 0.267, "mean_absolute_difference_as_percent_of_the_mean_size": 100.0, "mean_absolute_difference_in_changes_between_members_as_percent_of_their_mean_size": 34.4}}}]}